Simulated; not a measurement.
{"formula": "TiSn4O10", "space_group": "P-1", "property": "refractive index and optical absorption", "method": {"name": "r²SCAN by independent particles, moved to HSE06's gap, without excitons, local fields, phonons or spin–orbit coupling", "program": "dft", "known_error": "In our tests on 54 crystals with direct gaps over 1.2 eV, it missed the refractive index measured below the gap by 3% on average, while Abbe numbers were about a quarter too high, and absorption near the edge was often only half the measured."}, "notes": ["The onsets share the error of HSE06's gap. In our tests on 25 oxides of early transition metals to which it gave 2 to 4 eV, HSE06 missed the measured gap, mostly an edge of absorption, by 0.4 eV on average, and was usually too wide.", "The remaining notes are on the crystal's structure and ground state.", "The gap in r²SCAN is typically 20 to 30% too narrow, by our tests."], "structure": {"cell": {"a": 4.732, "b": 5.679, "c": 13.373, "alpha": 78.88, "beta": 89.95, "gamma": 89.94}, "sites": [["Ti", "2i", 0, 0.3982, 0.8014], ["Sn", "1a", 0, 0, 0], ["Sn", "1e", 0.5, 0.5, 0], ["Sn", "2i", 0, 0.7963, 0.6016], ["Sn", "2i", 0.4977, 0.3003, 0.6025], ["Sn", "2i", 0.4998, 0.1015, 0.1995], ["O", "2i", 0.1895, 0.3236, 0.9343], ["O", "2i", 0.1914, 0.5253, 0.3325], ["O", "2i", 0.1911, 0.7026, 0.7435], ["O", "2i", 0.1907, 0.9063, 0.142], ["O", "2i", 0.1909, 0.1184, 0.5399], ["O", "2i", 0.2937, 0.2161, 0.7413], ["O", "2i", 0.2939, 0.4177, 0.1385], ["O", "2i", 0.3067, 0.6175, 0.5387], ["O", "2i", 0.3121, 0.0229, 0.3395], ["O", "2i", 0.3115, 0.8219, 0.9409]], "relaxed_in": "r²SCAN", "starting_structure": "a calculated one from the Materials Project"}, "values": {"refractive_index_at_long_wavelengths": 2.03, "electronic_permittivity": 4.13, "refractive_index_at_589_nm": 2.08, "refractive_index_at_589_nm_by_polarisation": {"at 45° from a": 2.03, "another way at 45° from a": 2.06, "at 45° from c": 2.16}, "birefringence_at_long_wavelengths": 0.125, "birefringence_at_589_nm": 0.131, "abbe_number": 27, "onset_of_direct_absorption_at_1_per_μm_eV": 4.41, "onset_above_band_gap_eV": 0.7, "onset_of_direct_absorption_at_10_per_μm_eV": 4.79, "direct_absorption_at_589_nm_per_μm": 0, "efficiency_of_an_ideal_solar_cell_0.5_μm_thick_by_direct_absorption_percent": 0.0}, "ground_state": {"method": "r²SCAN", "program": "dft", "energy_above_hull_meV_per_atom": 21, "magnetic_order": "none"}, "notes_on_the_results": {"notes": ["Every transition is moved up by 1.08 eV, which makes the least direct gap 3.70 eV, as in HSE06. That is also its band gap.", "The transition across r²SCAN's least direct gap, at Γ, is forbidden or nearly so: its Kane energy 2|p|²/m is under 0.01 eV. The first transition at that point whose mean Kane energy is 1 eV or more lies 0.71 eV higher.", "Direct absorption that is under 1 per μm, but can still matter in a thick piece, begins at the least direct gap of 3.70 eV.", "Some polarisation reaches 1 per μm at 4.36 eV, and at 4.58 eV all of them do, a spread of 0.22 eV. The first polarisation lies at 47° from a and the last at 46° from c, 87° apart.", "Up to 11 eV, the mean ε₂, smoothed, has peaks of 5.2 at 5.3 eV and 4.1 at 8.6 eV."]}, "run_times": {"this_property": ["HSE06 single point (30 atoms, 32 k-points): 34 s on 16 vCPUs (AMD EPYC).", "r²SCAN single point with independent-particle optics, 2 runs (30 atoms, 50 k-points): 23 s (1 k-point for the optics, 55 empty bands) and 7.0 min (91 empty bands) on 16 vCPUs (AMD EPYC).", "Together these used 2.1 vCPU-hours."]}}